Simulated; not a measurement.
{"formula": "LaNiRuP2", "space_group": "I-4m2", "property": "Bader charges", "method": {"name": "r²SCAN, with Bader's analysis of the density", "program": "our DFT code", "known_error": "In our tests on over 100 crystals, our DFT code's and VASP's mean charges of an element differed by 0.01 e in the median, and by about 0.3 e at most, in perchlorates, where our DFT code's match a calculation with all the electrons."}, "notes": ["A Bader charge is not an oxidation state: in a salt it's usually smaller, and in an alloy it also counts how the atoms share the space.", "Our own script averages the atoms' charges, and gives any maximum of the density on a bond between two like atoms of a non-metal or metalloid to those atoms.", "Electrons between the atoms, as in an electride, count as an atom's unless the density has a maximum there."], "caution": "The crystal's structure or ground state is in some doubt; see the notes after the results.", "structure": {"cell": {"a": 3.821, "c": 11.726}, "sites": [["La", "2a", 0, 0, 0], ["Ni", "2c", 0, 0.5, 0.25], ["Ru", "2d", 0, 0.5, 0.75], ["P", "4e", 0, 0, 0.3576]], "relaxed_in": "r²SCAN", "starting_structure": "a calculated one from the Alexandria database"}, "values": {"mean_charges_e": {"La": 1.51, "Ni": 0.12, "Ru": -0.15, "P": -0.74}, "mean_basin_volumes_Å3": {"La": 21.6, "Ni": 11.5, "Ru": 16.1, "P": 18.2}}, "ground_state": {"method": "r²SCAN", "program": "our DFT code", "energy_above_hull_meV_per_atom": 67, "magnetic_order": "ferromagnetic", "kind_of_order_is_decided_in_this_method": false}, "notes_on_the_results": {"notes": ["The remaining notes are on the crystal's structure and ground state.", "The magnetic order is undecided, since the lowest states are too close to rank with confidence. DFT often gives a metal weak moments that the real one lacks, so this one's may not be real."]}, "run_times": {"this_property": ["Our DFT code, r²SCAN single point with Bader charges (5 atoms, 972 k-points, spin-polarised): 75 s on 4 vCPUs (AMD EPYC)."]}}